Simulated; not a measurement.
{"formula": "LaAgZn2", "space_group": "Fm-3m", "property": "Bader charges", "method": {"name": "r²SCAN, with Bader's analysis of the density", "program": "our DFT code", "known_error": "In our tests on over 100 crystals, our DFT code's and VASP's mean charges of an element differed by 0.01 e in the median, and by about 0.3 e at most, in perchlorates, where our DFT code's match a calculation with all the electrons."}, "notes": ["A Bader charge is not an oxidation state: in a salt it's usually smaller, and in an alloy it also counts how the atoms share the space.", "Our own script averages the atoms' charges, and gives any maximum of the density on a bond between two like atoms of a non-metal or metalloid to those atoms.", "Electrons between the atoms, as in an electride, count as an atom's unless the density has a maximum there."], "caution": "The crystal's structure or ground state is in some doubt; see the notes after the results.", "structure": {"cell": {"a": 6.916}, "sites": [["La", "4a", 0, 0, 0], ["Ag", "4b", 0.5, 0.5, 0.5], ["Zn", "8c", 0.25, 0.25, 0.25]], "relaxed_in": "r²SCAN", "starting_structure": "a calculated one from the Alexandria database"}, "values": {"mean_charges_e": {"La": 1.27, "Ag": -0.58, "Zn": -0.35}, "mean_basin_volumes_Å3": {"La": 21.9, "Ag": 22.8, "Zn": 19.0}}, "ground_state": {"method": "r²SCAN", "program": "our DFT code", "energy_above_hull_meV_per_atom": 88, "magnetic_order": "none"}, "notes_on_the_results": {"notes": ["The remaining notes are on the crystal's structure and ground state.", "Another structure of this formula, one built by analogy with a form of PrAgZn₂, in space group Pnma, lies 78 meV per atom below the crystal."]}, "run_times": {"this_property": ["Our DFT code, r²SCAN single point with Bader charges (4 atoms, 14×14×14 k-mesh): 15 s on 4 vCPUs (Intel Xeon)."]}}